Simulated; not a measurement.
{"material": "ZrO2 with Sc on 3.12% of the cation sites and H on 1.56% of the anion sites, stress-free", "series": ["ZrO2 with 1 Sc on cation sites and 1 X on anion sites, in a cell of 32 formula units, stress-free: the element X changes", "Fluorite oxides with 1 Sc on cation sites and 1 H on anion sites, in a cell of 32 formula units, stress-free: the host changes", "ZrO2 with 1 X on cation sites and 1 H on anion sites, in a cell of 32 formula units, stress-free: the element X changes", "ZrO2 with n Sc on cation sites and n H on anion sites, in a cell of 32 formula units, stress-free: the number n changes"], "method": "Plane-wave PAW DFT in our DFT code, with static nuclei, in a neutral periodic cell of 32 formula units, Zr31ScO63H. Structures were searched with the learned potential PET-MAD, which also proposed the steps, and relaxed on r²SCAN+rVV10's forces at the k-point (¼, ¼, ¼). Values in r²SCAN, PBEsol and LDA are each relaxed again in that functional, on its own lattice, and HSE06's are single points on the r²SCAN+rVV10 structures. Energies, gaps and charges are taken on four k-points that include Γ, after a search for lower electronic states, which also tries spin in the main method, and in the others if the gap is narrow. A gap is between the last filled and the first empty level there, a defect's included. The smooth cutoff is centred at 570 eV, or 510 eV in HSE06. The cell's edges are free and its angles held, but for the monoclinic phase's own. The polar phase's long axis is a, its polar and spacer layers alternate along b, and its polar axis is c. Space groups are those of the pure oxides. Each phase was tested for a plateau by relaxing its atoms further, towards 0.001 eV/Å, and then its cell if they moved, and any fall of over 0.5 meV per formula unit was kept. The cations are in one fixed quasi-random arrangement. Coordinations are Hoppe's effective ones, with their weighted bond lengths. PET-MAD tried each compensating vacancy or guest anion on each site in turn, separately in each stress-free phase. The search for the tetragonal phase leans against forms in which Hf and Zr lose their eighth bond, and of two searches for a sevenfold phase, one that keeps it whole is preferred to one that half collapses. Two cells' levels are lined up by the mean electrostatic potential at their O atoms. There is no vibrational, surface or interface energy.", "known_errors": ["The checks against measurements give mean differences, for r²SCAN+rVV10 unless another method is named. Our marks were set beforehand. A value's is in brackets, and changes between compositions or stresses have to be within 50% of their size, with 80% going the right way.", "The polar phase's lattice constants, against measured ones of HfO2 with Ce, Y or Zr and of ZrO2: 0.6% off on 16 values (mark 1%). This met our marks.", "The HSE06 gap, against a film of Hf0.5Zr0.5O2: 6% too high on 1 value (mark 10%). This met our marks.", "The tetragonal phase's energy over the monoclinic's at 0 K, against the heats of that change in hot HfO2 and ZrO2: 28% too high on 2 values (mark 30%); the change is 98% off. This missed our marks.", "Whether the dopants with which one lab found a high remanent polarisation (Y, La, Sr, Ba, Nd, Sm and Er) favour polar over monoclinic HfO2, at 6.25%, more than those with a low one (Al, Ga, In, Mg, Co and Ni): 42 of 42 pairs go the right way. This met our marks. The order within either group wasn't tested.", "Which way HfO2's phases move with more Y, Sr, Ba, Mg or Ce, against experiment: 5 of 6 go the right way. This met our marks. The wrong one is Mg's.", "Other dopants weren't checked, nor the effects of vacancies or strain.", "VASP's r²SCAN+rVV10 differs by 6% on 23 energies (of 36 meV per formula unit on average).", "In undoped crystals, on 33 energies (of 47 meV per formula unit on average), the differences from the RPA are 6% for r²SCAN+rVV10, 33% for r²SCAN, 13% for PBEsol, 35% for LDA and 50% for HSE06.", "A doped cell's stress-free phases are searched twice, the second time harder. So a lower form may remain.", "Another quasi-random arrangement of the dopants changed 84 energies between phases by 24% on average, and 28 meV per formula unit at most."], "energy_over_the_polar_phase_meV_per_formula_unit": {"monoclinic (P2₁/c)": {"r²SCAN+rVV10": -36.2, "r²SCAN": -52.4, "PBEsol": -54.3, "LDA": -41.3, "HSE06": -65.2, "methods_agree_on_the_sign": "yes"}, "antipolar orthorhombic (Pbca)": {"r²SCAN+rVV10": -12.6, "r²SCAN": -8.8, "PBEsol": -10.0, "LDA": -12.0, "HSE06": -6.2, "methods_agree_on_the_sign": "yes"}, "tetragonal (P4₂/nmc)": {"r²SCAN+rVV10": 27.0, "r²SCAN": 31.0, "PBEsol": 25.9, "LDA": 9.8, "HSE06": 32.1, "methods_agree_on_the_sign": "yes"}}, "lowest_of_these": {"r²SCAN+rVV10": "monoclinic", "r²SCAN": "monoclinic", "PBEsol": "monoclinic", "LDA": "monoclinic", "HSE06": "monoclinic"}, "changes": {"from": "ZrO2, stress-free", "the monoclinic (P2₁/c) phase's energy over the polar phase's, in meV per formula unit": {"r²SCAN+rVV10": -2.0, "r²SCAN": -2.0, "PBEsol": -1.6, "LDA": -1.8, "HSE06": -2.5, "methods_agree_on_the_sign": "too close to tell"}, "the antipolar orthorhombic (Pbca) phase's energy over the polar phase's, in meV per formula unit": {"r²SCAN+rVV10": 1.2, "r²SCAN": 1.2, "PBEsol": 1.2, "LDA": 1.2, "HSE06": 1.2, "methods_agree_on_the_sign": "too close to tell"}, "the tetragonal (P4₂/nmc) phase's energy over the polar phase's, in meV per formula unit": {"r²SCAN+rVV10": 0.2, "r²SCAN": 0.6, "PBEsol": -0.1, "LDA": -0.3, "HSE06": 0.4, "methods_agree_on_the_sign": "too close to tell"}, "the polar phase's gap, in eV": {"r²SCAN+rVV10": -0.04, "r²SCAN": -0.03, "PBEsol": -0.03, "LDA": -0.05, "HSE06": -0.06, "methods_agree_on_the_sign": "too close to tell"}, "the polar phase's last filled and first empty levels, in eV": {"HSE06": [0.02, -0.04]}}, "phases": {"polar orthorhombic (Pca2₁)": {"search": "PET-MAD relaxed 91 starts, of which 91 kept this phase, and r²SCAN+rVV10 refined 8.", "r²SCAN+rVV10": {"a_b_c_A": [5.265, 5.059, 5.084], "volume_per_cation_site_A3": 33.85, "by_element": {"Sc": {"coordination": 6.9, "bond_A": 2.153, "bader_charge_e": 2.11}, "Zr": {"coordination": 6.8, "bond_A": 2.145, "bader_charge_e": 2.69}, "O": {"coordination": 3.4, "bond_A": 2.144, "bader_charge_e": -1.35}, "H": {"coordination": 3.0, "bond_A": 2.193, "bader_charge_e": -0.65}}, "mean_anion_shifts_from_fluorite_A": {"tetragonal_along_a": 0.355, "polar_along_c": 0.285, "antipolar_along_c": 0.28}, "rms_shift_from_the_pure_phase_A": 0.03}, "r²SCAN": {"a_b_c_A": [5.28, 5.07, 5.098]}, "PBEsol": {"a_b_c_A": [5.251, 5.049, 5.072]}, "LDA": {"a_b_c_A": [5.207, 5.014, 5.032]}, "gap_eV": {"r²SCAN+rVV10": 4.36, "r²SCAN": 4.37, "PBEsol": 3.84, "LDA": 3.85, "HSE06": 5.46}, "lowest_sites_found": [{"what": "H", "bonded_sites": ["Sc", "Zr", "Zr"], "nearest_dopant_A": 2.0}]}, "monoclinic (P2₁/c)": {"search": "PET-MAD relaxed 91 starts, of which 91 kept this phase, and r²SCAN+rVV10 refined 6.", "r²SCAN+rVV10": {"a_b_c_A": [5.298, 5.133, 5.22], "angles_deg": [90.0, 90.0, 99.3], "volume_per_cation_site_A3": 35.02, "by_element": {"Sc": {"coordination": 6.8, "bond_A": 2.151, "bader_charge_e": 2.11}, "Zr": {"coordination": 6.7, "bond_A": 2.14, "bader_charge_e": 2.68}, "O": {"coordination": 3.5, "bond_A": 2.141, "bader_charge_e": -1.34}, "H": {"coordination": 2.9, "bond_A": 2.148, "bader_charge_e": -0.63}}}, "r²SCAN": {"a_b_c_A": [5.333, 5.156, 5.215], "angles_deg": [90.0, 90.0, 99.5]}, "PBEsol": {"a_b_c_A": [5.296, 5.13, 5.203], "angles_deg": [90.0, 90.0, 99.7]}, "LDA": {"a_b_c_A": [5.243, 5.088, 5.173], "angles_deg": [90.0, 90.0, 99.6]}, "gap_eV": {"r²SCAN+rVV10": 4.18, "r²SCAN": 4.2, "PBEsol": 3.63, "LDA": 3.64, "HSE06": 5.25}, "last_filled_and_first_empty_levels'_shifts_from_the_polar_phase_eV": {"HSE06": [-0.02, -0.23]}, "lowest_sites_found": [{"what": "H", "bonded_sites": ["Sc", "Zr", "Zr"], "nearest_dopant_A": 2.0}]}, "antipolar orthorhombic (Pbca)": {"search": "PET-MAD relaxed 91 starts, of which 91 kept this phase, and r²SCAN+rVV10 refined 9.", "r²SCAN+rVV10": {"a_b_c_A": [5.255, 5.031, 5.085], "volume_per_cation_site_A3": 33.6, "by_element": {"Sc": {"coordination": 7.0, "bond_A": 2.156, "bader_charge_e": 2.11}, "Zr": {"coordination": 6.8, "bond_A": 2.148, "bader_charge_e": 2.69}, "O": {"coordination": 3.5, "bond_A": 2.146, "bader_charge_e": -1.35}, "H": {"coordination": 3.0, "bond_A": 2.196, "bader_charge_e": -0.65}}}, "r²SCAN": {"a_b_c_A": [5.264, 5.043, 5.099]}, "PBEsol": {"a_b_c_A": [5.243, 5.02, 5.072]}, "LDA": {"a_b_c_A": [5.205, 4.985, 5.032]}, "gap_eV": {"r²SCAN+rVV10": 4.29, "r²SCAN": 4.28, "PBEsol": 3.74, "LDA": 3.74, "HSE06": 5.35}, "last_filled_and_first_empty_levels'_shifts_from_the_polar_phase_eV": {"HSE06": [-0.07, -0.18]}, "lowest_sites_found": [{"what": "H", "bonded_sites": ["Sc", "Zr", "Zr"], "nearest_dopant_A": 2.0}]}, "tetragonal (P4₂/nmc)": {"search": "PET-MAD relaxed 91 starts, of which 91 kept this phase, and r²SCAN+rVV10 refined 9.", "r²SCAN+rVV10": {"a_b_c_A": [5.194, 5.079, 5.079], "volume_per_cation_site_A3": 33.49, "by_element": {"Sc": {"coordination": 6.7, "bond_A": 2.155, "bader_charge_e": 2.11}, "Zr": {"coordination": 6.7, "bond_A": 2.155, "bader_charge_e": 2.69}, "O": {"coordination": 3.4, "bond_A": 2.155, "bader_charge_e": -1.35}, "H": {"coordination": 2.8, "bond_A": 2.16, "bader_charge_e": -0.64}}, "rms_shift_from_the_pure_phase_A": 0.04, "share_of_Hf_and_Zr_with_eight_bonds_of_those_that_vacancies_allow": 1}, "r²SCAN": {"a_b_c_A": [5.219, 5.09, 5.09]}, "PBEsol": {"a_b_c_A": [5.17, 5.066, 5.066]}, "LDA": {"a_b_c_A": [5.103, 5.028, 5.028]}, "gap_eV": {"r²SCAN+rVV10": 4.39, "r²SCAN": 4.41, "PBEsol": 3.75, "LDA": 3.65, "HSE06": 5.39}, "last_filled_and_first_empty_levels'_shifts_from_the_polar_phase_eV": {"HSE06": [0.11, 0.04]}, "lowest_sites_found": [{"what": "H", "bonded_sites": ["Sc", "Zr", "Zr", "Zr"], "nearest_dopant_A": 2.1}]}, "non-polar orthorhombic (Pbcn)": {"search": "PET-MAD relaxed 91 starts, of which 90 kept this phase, and r²SCAN+rVV10 refined 10.", "not_found": "In r²SCAN+rVV10 it relaxed to a structure nearer to the tetragonal phase. It ended 0.04 Å rms from the pure tetragonal phase, with 0 atoms over 0.7 Å from its sites, and 2% of the way to the antipolar phase. That end lies at +27.0 meV per formula unit from the polar phase."}}, "r²SCAN+rVV10_structure_of_the_polar_phase": {"cell_A": [[10.53, 0.0, 0.0], [0.0, 10.117, 0.0], [0.0, 0.0, 10.168]], "fractional_positions": {"Sc": "0.0207 0.0173 0.0047", "Zr": "0.0155 0.0087 0.4991; 0.9843 0.2405 0.2485; 0.9853 0.2398 0.7506; 0.0152 0.5090 0.0011; 0.0157 0.5069 0.4988; 0.9858 0.7432 0.2503; 0.9863 0.7385 0.7447; 0.2331 0.0086 0.2489; 0.2322 0.0083 0.7519; 0.2649 0.2412 0.9987; 0.2656 0.2405 0.4997; 0.2349 0.5085 0.2496; 0.2344 0.5075 0.7506; 0.2639 0.7440 0.9998; 0.2657 0.7419 0.4999; 0.5157 0.0092 0.9998; 0.5158 0.0087 0.4998; 0.4842 0.2413 0.2498; 0.4847 0.2405 0.7492; 0.5136 0.5073 0.0004; 0.5153 0.5083 0.5004; 0.4840 0.7419 0.2504; 0.4838 0.7419 0.7499; 0.7359 0.0098 0.2481; 0.7365 0.0092 0.7497; 0.7671 0.2398 0.9990; 0.7656 0.2414 0.4999; 0.7350 0.5074 0.2510; 0.7345 0.5078 0.7516; 0.7601 0.7397 0.0035; 0.7647 0.7413 0.5003", "O": "0.1336 0.1456 0.1255; 0.1162 0.1443 0.3752; 0.1336 0.1429 0.6249; 0.1195 0.1488 0.8750; 0.0659 0.4109 0.1809; 0.1841 0.4097 0.4308; 0.0664 0.4098 0.6807; 0.1844 0.4126 0.9324; 0.1343 0.6448 0.1257; 0.1163 0.6437 0.3758; 0.1336 0.6441 0.6256; 0.1125 0.6456 0.8761; 0.0670 0.9096 0.1814; 0.1836 0.9099 0.4307; 0.0648 0.9096 0.6803; 0.1772 0.9076 0.9282; 0.3838 0.1058 0.1247; 0.3662 0.1055 0.3751; 0.3840 0.1058 0.6253; 0.3669 0.1048 0.8754; 0.3164 0.3400 0.1808; 0.4340 0.3395 0.4314; 0.3162 0.3398 0.6812; 0.4337 0.3395 0.9298; 0.3841 0.6064 0.1260; 0.3660 0.6060 0.3759; 0.3838 0.6057 0.6258; 0.3638 0.6073 0.8760; 0.3171 0.8408 0.1803; 0.4338 0.8399 0.4308; 0.3159 0.8401 0.6809; 0.4337 0.8412 0.9306; 0.6335 0.1447 0.1250; 0.6166 0.1438 0.3750; 0.6340 0.1441 0.6252; 0.6169 0.1434 0.8751; 0.5657 0.4104 0.1816; 0.6836 0.4099 0.4309; 0.5665 0.4101 0.6814; 0.6843 0.4110 0.9319; 0.6336 0.6434 0.1265; 0.6158 0.6442 0.3763; 0.6345 0.6436 0.6269; 0.6133 0.6435 0.8770; 0.5680 0.9090 0.1791; 0.6844 0.9097 0.4300; 0.5672 0.9097 0.6806; 0.6885 0.9097 0.9310; 0.8829 0.1076 0.1254; 0.8665 0.1057 0.3753; 0.8838 0.1058 0.6246; 0.8675 0.1058 0.8746; 0.8167 0.3410 0.1798; 0.9333 0.3397 0.4299; 0.8160 0.3401 0.6807; 0.9327 0.3431 0.9287; 0.8840 0.6076 0.1252; 0.8655 0.6062 0.3758; 0.8843 0.6044 0.6253; 0.8649 0.6160 0.8759; 0.8181 0.8412 0.1770; 0.9335 0.8393 0.4318; 0.8178 0.8391 0.6835", "H": "0.9324 0.8409 0.9274"}}, "run_times": ["one phase's search with PET-MAD, and its r²SCAN+rVV10 relaxations in our DFT code, 10 runs (96 atoms): 435 to 1,987 s each on 8 vCPUs (AMD EPYC 9755, Intel Xeon).", "tighter r²SCAN+rVV10 relaxations of the phases in our DFT code, 4 runs (96 atoms): 61 to 73 s each on 8 vCPUs (AMD EPYC 9755).", "r²SCAN+rVV10 single points in our DFT code, with a search for lower electronic states and Bader charges (96 atoms): 1,775 s on 8 vCPUs (AMD EPYC 9755).", "the phases, bands and saddle relaxed again in r²SCAN, in our DFT code, with steps from PET-MAD (96 atoms): 1,478 s on 8 vCPUs (AMD EPYC 9755).", "tighter r²SCAN relaxations of the phases in our DFT code (96 atoms): 183 s on 8 vCPUs (AMD EPYC 9755).", "r²SCAN single points in our DFT code, with a search for lower electronic states (96 atoms): 1,145 s on 8 vCPUs (AMD EPYC 9755).", "the phases, bands and saddle relaxed again in PBEsol, in our DFT code, with steps from PET-MAD (96 atoms): 1,071 s on 8 vCPUs (AMD EPYC 9755).", "tighter PBEsol relaxations of the phases in our DFT code (96 atoms): 174 s on 8 vCPUs (AMD EPYC 9755).", "PBEsol single points in our DFT code, with a search for lower electronic states (96 atoms): 135 s on 8 vCPUs (AMD EPYC 9755).", "the phases, bands and saddle relaxed again in LDA, in our DFT code, with steps from PET-MAD (96 atoms): 1,931 s on 8 vCPUs (AMD EPYC 9755).", "tighter LDA relaxations of the phases in our DFT code (96 atoms): 95 s on 8 vCPUs (AMD EPYC 9755).", "LDA single points in our DFT code, with a search for lower electronic states (96 atoms): 131 s on 8 vCPUs (AMD EPYC 9755).", "HSE06 single points in our DFT code, with a search for lower electronic states, 2 runs (96 atoms): 55 to 68 s each on one H100.", "r²SCAN+rVV10 single points in our DFT code, with a search for lower electronic states (96 atoms): 138 s on 8 vCPUs (AMD EPYC 9755)."]}